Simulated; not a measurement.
{"step": "AlCpI* → AlI* + (Cp)*", "abbreviations": {"Cp": "cyclopentadienyl, C5H5"}, "face": "Al₃Sc(111)", "about": "Part of a network of reactions for the thermal atomic layer deposition of Al3Sc on itself. The slab was cut from the crystal at rev-vdW-DF2's lattice (a = 4.094 Å), and is 7.3 Å thick, with its lowest 50% of atoms held and Al and Sc outermost. In rev-vdW-DF2 it had the lowest surface energy of 9 endings of 5 low-index faces that aren't polar, each in its smallest cell, at chemical potentials midway between those of the film's equilibria with its two neighbouring solids. In rev-vdW-DF2's tests of this slab with Cl, CO and an adatom, a finer k-mesh than the energies' moved an energy of adsorption by up to 0.03 eV (2.3%), a wider cell (where the site was the same) by 0.04 eV (2.8%), and more held layers by 0.11 eV (7.6%), where the percentages are of those energies' mean size.", "method": "Plane-wave PAW DFT in our DFT code. rev-vdW-DF2 made the structures and vibrations, from starts that learned potentials proposed, and r²SCAN+rVV10, optB88-vdW and RPBE are single points on those structures. optB88-vdW is close kin to rev-vdW-DF2, so their agreement shows little, and RPBE has no dispersion, so it binds large fragments too weakly. A star marks what is adsorbed. Each fragment is alone in its cell on a clean face, where a film that grows is crowded and rough. Energies are electronic, with no zero-point energy unless they say so. The slab is Al48Sc16, with its lowest 32 atoms held, in a cell of 1.16 nm² by 25 Å, with a dipole correction. Its k-mesh is 2×2 shifted for structures and 3×3 shifted for energies, which are extrapolated from a Gaussian smearing of 0.2 eV. Each energy had a search for lower electronic states. rev-vdW-DF2's also tested for a magnet, and the other methods have spin only where it found one. Wavenumbers are with the slab held still, so by the reduced mass the stretch of a bond to one of its atoms is too low, by up to about half where that atom is much the lighter. Reactants and products are each at their lowest found, and apart, from runs that aren't among those timed here. Atoms count as bonded within 1.22 times the sum of their covalent radii plus 0.1 Å, and hollows of different stacking aren't told apart.", "search": "The learned potential PET-MAD began 32 scans, and refined the lowest, which it also tried at 24 other places. Another learned potential climbed from 32 copies of the lowest tops. DFT tried 3 of the lowest paths, and a lower one may exist. Moves between sites and conformers are taken to be faster than the step. One calculator jumped between all these structures, which is the likely cause of any warning on its trajectory's energy.", "known_errors": ["Against 15 barriers of small molecules on Ru, Rh, Ir and NiAl, derived from measurements (three are those of functionals that match molecular beams, one of them RPBE), the mean absolute error was 0.41 eV (46% of the mean size) in rev-vdW-DF2, 0.50 (55%) in r²SCAN+rVV10, 0.35 (39%) in optB88-vdW and 0.16 (18%) in RPBE. On average rev-vdW-DF2 put the 7 from the gas 0.56 eV (77%) too low, the 5 splittings on the surface 0.29 eV (31%) too low and the 3 recombinations 0.28 eV (22%) too high. In rev-vdW-DF2, 29 differences between them of over 0.2 eV (0.87 on average) were 58% off, and 86% had the right sign. So rev-vdW-DF2 missed our pass mark (0.2 eV and 25%, with differences under 50% off and 85% right in sign). RPBE met it. Trends between faces are barely tested. No measured case had a halogen, a precursor or a large ligand, or was on Mo or a silicide.", "In all 26 whole reactions that were checked against tabulated enthalpies (of metal halides, carbonyls and RuO₄), all four methods put the way from the gaseous precursor to the film too far uphill, by a mean 1.6 to 1.9 eV a molecule (47% to 57% of the mean size). Their spread doesn't show this error, and how it's shared among the steps is unknown.", "A random 162 steps were searched again on PET-MAD alone, about three times as hard and from another seed. In rev-vdW-DF2 its top was over 0.1 eV lower (about 14% of a typical barrier) in 24, and that much higher in 11. Only 10 of the lower ones were converged saddles that lead to the products, and those were at most 0.5 eV lower.", "As a test of the program alone, VASP made r²SCAN+rVV10 single points on the same structures for 1099 steps of smaller fragments without spin. Its barriers differed from our DFT code's by a mean 0.004 eV (0.6% of their mean size), and by at most 0.03."], "outcome": "The top is a saddle that was converged on DFT's forces, with a negative curvature along its mode. DFT relaxations from its two sides gave the structures before and after it. Those could stop at 0.05 eV/Å, so either may be a shelf and no true minimum.", "top_above_the_reactants_eV": {"rev-vdW-DF2": 0.29, "r²SCAN+rVV10": 0.27, "optB88-vdW": 0.23, "RPBE": 0.35, "range": "0.12 eV, 42% of their mean size (0.06 eV without RPBE)"}, "reaction_energy_eV": {"rev-vdW-DF2": -0.53, "r²SCAN+rVV10": -0.6, "optB88-vdW": -0.53, "RPBE": -0.55, "range": "0.07 eV, 13% of their mean size (0.07 eV without RPBE)", "signs": "agree"}, "rates": {"about": "By transition-state theory, at kT/h over the highest in free energy of the top and the two sides, with no tunnelling, diffusion or count of equivalent paths. Where two fragments meet, a constant is per site, and is to be multiplied by both coverages. The adsorbate's atoms vibrate harmonically on a rigid slab, with imaginary modes and those under 50 cm⁻¹ raised to that, which understates the entropy of what is loosely bound.", "°C": [200, 300, 400], "forward": {"rev-vdW-DF2_zero_point_change_to_the_top_eV": -0.03, "rev-vdW-DF2_prefactor_over_the_top_at_300_°C_per_s": "8.2e+11", "log10_rate_constant_per_s": {"rev-vdW-DF2": [9.2, 9.6, 10.0], "r²SCAN+rVV10": [9.4, 9.8, 10.1], "optB88-vdW": [9.8, 10.1, 10.4], "RPBE": [8.5, 9.1, 9.5], "range": [1.3, 1.0, 0.9], "range_without_RPBE": [0.6, 0.5, 0.4]}}, "backward": {"rev-vdW-DF2_zero_point_change_to_the_top_eV": -0.04, "rev-vdW-DF2_prefactor_over_the_top_at_300_°C_per_s": "3.9e+12", "log10_rate_constant_per_s": {"rev-vdW-DF2": [4.3, 5.8, 6.8], "r²SCAN+rVV10": [3.7, 5.3, 6.4], "optB88-vdW": [4.9, 6.3, 7.2], "RPBE": [3.3, 5.0, 6.2], "range": [1.6, 1.3, 1.0], "range_without_RPBE": [1.2, 1.0, 0.8]}}}, "in_rev-vdW-DF2": {"apart": {"AlCpI*": "Al to 2 Al and 1 Sc; I to 1 Al and 1 Sc", "AlI*": "Al to 3 Al", "(Cp)*": "C to 1 Sc (×5)"}, "along_the_path": {"before": {"eV_against_the_top_on_the_structures_mesh": -0.29, "parting_Al1–C4_Å": 2.08, "bonded": "Al to 2 Al and 1 Sc; C to 1 Sc; I to 1 Sc"}, "top": {"eV_against_the_top_on_the_structures_mesh": 0.0, "parting_Al1–C4_Å": 2.23, "bonded": "Al to 3 Al and 2 Sc; C to 1 Sc (×2); I to 1 Sc"}, "after": {"eV_against_the_top_on_the_structures_mesh": -0.56, "parting_Al1–C4_Å": 3.58, "bonded": "Al to 3 Al and 1 Sc; C to 1 Sc (×5); I to 1 Sc"}}, "at_the_top": {"bonds_to_the_slab_Å": {"Al1–Al(s)": [2.53, 2.65, 2.75], "Al1–Sc(s)": [3.42, 3.43], "C8–Sc(s)": [2.55], "C10–Sc(s)": [2.6], "I12–Sc(s)": [3.06]}, "own_bonds_Å": {"Al1–C4": 2.23, "C2–C4": 1.45, "C4–C6": 1.45, "C6–C8": 1.4, "C2–C10": 1.4, "C8–C10": 1.44, "Al1–I12": 2.79}, "bader_charge_e": "not given, as its basins were doubtful", "work_function_eV": {"clean": 4.43, "with_it": 4.21}, "d_band_centre_of_the_bonded_atoms_when_clean_eV": 1.95, "largest_move_of_a_slab_atom_Å": 0.65, "wavenumbers_cm-1": "58i 26 44 56 66 99 127 153 198 212 222 278 585 602 651 728 756 817 820 859 864 976 978 1041 1044 1096 1223 1298 1349 1395 1430 3027 3110 3120 3131 3135", "structure_Å": "Al1 0.00 0.00 1.72; C2 0.80 2.46 3.15; H3 1.84 2.15 3.28; C4 -0.35 1.59 3.25; H5 -0.38 0.75 3.96; C6 -1.51 2.43 3.04; H7 -2.55 2.10 3.10; C8 -1.08 3.74 2.83; H9 -1.73 4.61 2.73; C10 0.36 3.76 2.87; H11 0.99 4.64 2.81; I12 2.06 -1.31 3.07; Sc(s) 2.46 -1.70 0.06; Sc(s) -0.36 3.16 0.45; Al(s) -0.42 -1.86 -0.11; Al(s) -1.89 0.74 -0.14; Al(s) 1.22 0.86 -0.32"}}, "run_times": ["a search for a fragment's poses with the learned potential PET-MAD (76 atoms): 1,183 s on 16 vCPUs (AMD EPYC).", "a search for a step's saddles with the learned potential PET-MAD (76 atoms): 1,177 s on 16 vCPUs (AMD EPYC).", "rev-vdW-DF2 search for a saddle and its ends in our DFT code, with the learned potential PET-MAD choosing the steps, 2 runs (76 atoms): 360 to 608 s each on 16 vCPUs (AMD EPYC).", "rev-vdW-DF2 relaxation of a slab in our DFT code (64 atoms): 17 s on 16 vCPUs (AMD EPYC).", "rev-vdW-DF2 single point on a slab in our DFT code, with a search for lower electronic states, 3 runs (64 to 76 atoms): 14 to 192 s each on 16 vCPUs (AMD EPYC).", "r²SCAN+rVV10 single point on a slab in our DFT code, with a search for lower electronic states, 2 runs (64 to 76 atoms): 59 to 135 s each on 16 vCPUs (AMD EPYC).", "optB88-vdW single point on a slab in our DFT code, with a search for lower electronic states, 2 runs (64 to 76 atoms): 23 to 45 s each on 16 vCPUs (AMD EPYC).", "RPBE single point on a slab in our DFT code, with a search for lower electronic states, 2 runs (64 to 76 atoms): 12 to 46 s each on 16 vCPUs (AMD EPYC).", "searches for saddles and their ends with a learned potential, and not DFT (76 atoms): 29 s on one shared H100.", "rev-vdW-DF2 force constants of an adsorbate by finite differences in our DFT code, 2 runs (76 atoms): 524 to 645 s each on 16 vCPUs (AMD EPYC)."]}